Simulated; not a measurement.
{"series": "N in place of S at the dislocations of ZnS", "what_changes": "the dislocation", "about": "These values are gathered from the members' own records, and the series may have further members that aren't given here. A pair of members is compared in the methods that have both. The methods disagree on it if two put it in opposite orders, each by more than any stated margin, and it's otherwise too close to tell if one is within that margin. Signs are counted likewise. A percentage is null where the mean size is within the margin. Agreement between methods doesn't show that they're right.", "quantities": [{"quantity": "the binding energy at the best place found, with the Fermi level at mid-gap unless a note says otherwise, in eV (positive for attraction)", "methods_and_checks": ["Plane-wave PAW DFT, on periodic arrays of dislocations 1 to 4 nm apart. r²SCAN relaxed the structures, and the other methods are single points. This kind of calculation missed its small check against measurements. In Si, r²SCAN binds neutral O 44% and neutral B 90% more strongly than measured, and neutral Au 53% more weakly, though measurements average over sites. A weaker check of sites, mostly against images of nitride alloys, passed with 9 of 10: in eight cases in GaN, AlN and diamond (four from one experiment) r²SCAN puts the solute on the observed side of the core, as its size alone would, and in GaN it picks the dislocation that gathers more Al, but not the one that gathers more Mg. Binding energies in other hosts, and the charge levels, are unchecked."], "members": [{"member": "30° Shockley partial (S core)", "note": "Its charge is +1 at the core and −1 in the perfect crystal. Its record lists doubts."}, {"member": "30° Shockley partial (Zn core)", "note": "Its charge is −1 at the core and −1 in the perfect crystal. Its record lists doubts.", "dielectric-dependent r²SCAN hybrid": 0.9}, {"member": "perfect screw dislocation (shuffle set)", "note": "Its charge is −1 at the core and −1 in the perfect crystal.", "r²SCAN": 0.25, "HSE06": 0.15, "dielectric-dependent r²SCAN hybrid": 0.23}]}]}